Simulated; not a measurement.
{"formula": "Nb5P4", "space_group": "I4/m", "property": "optical response and colour of a metal", "method": {"name": "r²SCAN", "program": "dft", "known_error": "In our tests on 21 metals, its reflectance near 633 nm missed the measured one by 4 percentage points in the median, but by 19 to 28 in copper, TiN and AuAl₂, and in an earlier test by 38 in VN."}, "notes": ["The spectrum is that of independent particles, without local fields or spin–orbit coupling. The free electrons' damping isn't calculated, but taken as 0.1 eV. The transitions between bands are smeared by 0.1 eV, and their lifetimes, which would smooth peaks and dips, are left out.", "A reflectance is a flat surface's at normal incidence, and the colour is that of its mirror reflection in daylight. They and ε are means over polarisations. The film is free-standing and has that mean ε, and the sunlight is AM1.5G. The sphere is far smaller than the wavelength, and a value for a range is a mean over photon energy.", "The lowest plasmon is taken as the first energy at which ε₁ rises through zero with an ε₂ under 2, or under 5 if that zero is sharp. The strongest peak of energy loss can lie far higher. Over 8 eV ε₁ often grazes zero, so the plasmon can be many eV wide, and another zero could have counted. Its energy hasn't been tested against measurement."], "values": {"unscreened_plasma_energy_of_free_electrons_eV": 2.42, "least_unscreened_plasma_energy_over_polarisations_eV": 2.07, "polarisation_of_plasmon_and_onset": "along c", "lowest_plasmon_eV": 20.49, "interband_onset_eV": null, "reflectance_percent": {"450 nm": 44, "550 nm": 46, "633 nm": 51, "650 nm": 53}, "permittivity_at_633_nm": {"ε1": 0.29, "ε2": 18}, "interband_ε2": {"0.5 eV": 64, "0.75 eV": 41, "1 eV": 32, "1.25 eV": 31, "1.5 eV": 25, "2 eV": 17, "3 eV": 16, "5 eV": 11}, "colour_CIELAB": {"L*": 74, "a*": 3, "b*": 2, "C*": 3}, "sunlight_absorbed_by_an_opaque_piece_percent": 47, "daylight_through_a_10_nm_film_percent": 28, "width_of_hyperbolic_range_eV": 0.0, "absorption_of_a_small_sphere_in_water_um2_per_um3": {"400 to 700 nm": 13, "700 to 1350 nm": 4.8}, "mean_interband_ε2_from_800_to_2500_nm": 37}, "structure": {"cell": {"a": 9.713, "c": 3.412}, "sites": [["Nb", "2a", 0, 0, 0], ["Nb", "8h", 0.3011, 0.3716, 0], ["P", "8h", 0.059, 0.2696, 0]], "relaxed_in": "r²SCAN", "starting_structure": "a calculated one from the Alexandria database"}, "ground_state": {"method": "r²SCAN", "program": "dft", "energy_above_hull_meV_per_atom": 179, "magnetic_order": "none"}, "notes_on_the_results": {"notes": ["The free electrons' plasma energy is 2.42 eV (2.1 across c and 3.0 along c). The plasmon is given for light polarised along c, where the crystal conducts best. That polarisation's ε₁ first rises through zero at 0.40 eV, but with an ε₂ of 85 that is too damped to count as a plasmon. The lowest zero that is sharp, or has little loss, is the plasmon at 20.49 eV.", "For light polarised along c, the ε₂ of the transitions between bands is already over 1 at 0.3 eV, the lowest energy that is looked at, so no onset is given. A clear window, in which it stays under 1 just above the plasmon, is looked for only where the plasmon lies under 5 eV.", "The absorption of a small sphere of it in water has no strong, clear peak between 0.5 and 5 eV, but rises to 43 μm² per μm³ by 5 eV. The sphere's plasmon needs ε₁ near −3.5 and a small ε₂.", "From 3.82 eV to 4.40 eV, ε₁ is negative for one polarisation and positive for another, and that is the widest of several such stretches. But to count as hyperbolic it has to be larger in size than ε₂ in both, and no such range is 0.05 eV wide. Within that stretch it comes nearest at 4.04 eV, where ε is 2.7 + 12i across c and −1.1 + 11i along c."]}, "run_times": {"this_property": ["r²SCAN single point with independent-particle optics (9 atoms, 375 k-points, 117 bands, k·p interpolation between the k-points): 48 s on 4 vCPUs (AMD EPYC)."]}}